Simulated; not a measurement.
{"formula": "C15H14N3O2Pd", "space_group": "P-1", "property": "electric field gradients and quadrupole couplings", "method": {"name": "r²SCAN+rVV10", "program": "dft", "known_error": "In our tests on 74 crystals, 83 quadrupole couplings of various elements lay typically 10% from the measured ones, and within 25% four times in five, though small ones can be far off."}, "notes": ["The gradients are for atoms at rest. Vzz is the tensor's principal value of largest size. A coupling is the size of eQVzz/h, for the isotope's tabulated quadrupole moment Q (Stone, IAEA, INDC(NDS)-0833, 2021). A site's number counts its element's sites in the structure's order.", "Our tests had no ²H, and no ¹⁴N in a molecule. Where water or a CH₃, NH₃ or NH₄ group turns, a measured coupling is an average, and can be far smaller."], "caution": "Some of these results are doubtful; see the notes after them.", "values": {"sites": {"N1": {"Vzz_1e21_V_per_m2": -10.8, "asymmetry": 0.05, "Vzz_axis": "at 57° to its shortest bond (to N)", "isotope": "14N", "quadrupole_coupling_size_MHz": 5.33, "highest_NQR_line_MHz": 4.06}, "N2": {"Vzz_1e21_V_per_m2": 4.82, "asymmetry": 0.34, "Vzz_axis": "at 25° to its shortest bond (to N)", "isotope": "14N", "quadrupole_coupling_size_MHz": 2.38, "highest_NQR_line_MHz": 1.99}, "N3": {"Vzz_1e21_V_per_m2": 6.19, "asymmetry": 0.29, "Vzz_axis": "at 24° to its shortest bond (to N)", "isotope": "14N", "quadrupole_coupling_size_MHz": 3.06, "highest_NQR_line_MHz": 2.52}, "H1": {"Vzz_1e21_V_per_m2": 2.79, "asymmetry": 0.1, "isotope": "2H", "quadrupole_coupling_size_MHz": 0.193, "highest_NQR_line_MHz": 0.15}, "H2": {"Vzz_1e21_V_per_m2": 2.88, "asymmetry": 0.06, "isotope": "2H", "quadrupole_coupling_size_MHz": 0.199, "highest_NQR_line_MHz": 0.152}, "H3": {"Vzz_1e21_V_per_m2": 2.91, "asymmetry": 0.07, "isotope": "2H", "quadrupole_coupling_size_MHz": 0.201, "highest_NQR_line_MHz": 0.154}, "H4": {"Vzz_1e21_V_per_m2": 2.66, "asymmetry": 0.1, "isotope": "2H", "quadrupole_coupling_size_MHz": 0.184, "highest_NQR_line_MHz": 0.142}, "H5": {"Vzz_1e21_V_per_m2": 2.8, "asymmetry": 0.04, "isotope": "2H", "quadrupole_coupling_size_MHz": 0.193, "highest_NQR_line_MHz": 0.147}, "H6": {"Vzz_1e21_V_per_m2": 2.71, "asymmetry": 0.11, "isotope": "2H", "quadrupole_coupling_size_MHz": 0.188, "highest_NQR_line_MHz": 0.146}, "H7": {"Vzz_1e21_V_per_m2": 2.85, "asymmetry": 0.06, "isotope": "2H", "quadrupole_coupling_size_MHz": 0.197, "highest_NQR_line_MHz": 0.151}, "H8": {"Vzz_1e21_V_per_m2": 2.91, "asymmetry": 0.06, "isotope": "2H", "quadrupole_coupling_size_MHz": 0.201, "highest_NQR_line_MHz": 0.154}, "H9": {"Vzz_1e21_V_per_m2": 2.82, "asymmetry": 0.07, "isotope": "2H", "quadrupole_coupling_size_MHz": 0.195, "highest_NQR_line_MHz": 0.149}, "H10": {"Vzz_1e21_V_per_m2": 2.88, "asymmetry": 0.05, "isotope": "2H", "quadrupole_coupling_size_MHz": 0.199, "highest_NQR_line_MHz": 0.152}, "H11": {"Vzz_1e21_V_per_m2": 2.75, "asymmetry": 0.03, "isotope": "2H", "quadrupole_coupling_size_MHz": 0.19, "highest_NQR_line_MHz": 0.144}, "H12": {"Vzz_1e21_V_per_m2": 2.77, "asymmetry": 0.03, "isotope": "2H", "quadrupole_coupling_size_MHz": 0.191, "highest_NQR_line_MHz": 0.145}, "H13": {"Vzz_1e21_V_per_m2": 2.86, "asymmetry": 0.07, "isotope": "2H", "quadrupole_coupling_size_MHz": 0.198, "highest_NQR_line_MHz": 0.152}, "H14": {"Vzz_1e21_V_per_m2": 2.78, "asymmetry": 0.07, "isotope": "2H", "quadrupole_coupling_size_MHz": 0.192, "highest_NQR_line_MHz": 0.147}, "Pd": {"Vzz_1e21_V_per_m2": null}, "C1": {"Vzz_1e21_V_per_m2": 5.28, "asymmetry": 0.03}, "C2": {"Vzz_1e21_V_per_m2": 2.7, "asymmetry": 0.23}, "C3": {"Vzz_1e21_V_per_m2": 2.54, "asymmetry": 0.43}, "C4": {"Vzz_1e21_V_per_m2": -2.5, "asymmetry": 0.72}, "C5": {"Vzz_1e21_V_per_m2": -2.69, "asymmetry": 0.24}, "C6": {"Vzz_1e21_V_per_m2": 0.72, "asymmetry": 0.14}, "C7": {"Vzz_1e21_V_per_m2": 3.41, "asymmetry": 0.14}, "C8": {"Vzz_1e21_V_per_m2": 2.68, "asymmetry": 0.08}, "C9": {"Vzz_1e21_V_per_m2": 2.57, "asymmetry": 0.21}, "C10": {"Vzz_1e21_V_per_m2": 3.27, "asymmetry": 0.31}, "C11": {"Vzz_1e21_V_per_m2": -3.13, "asymmetry": 0.89}, "C12": {"Vzz_1e21_V_per_m2": 2.95, "asymmetry": 0.3}, "C13": {"Vzz_1e21_V_per_m2": -1.24, "asymmetry": 0.59}, "C14": {"Vzz_1e21_V_per_m2": 2.7, "asymmetry": 0.06}, "C15": {"Vzz_1e21_V_per_m2": 2.99, "asymmetry": 0.14}, "O1": {"Vzz_1e21_V_per_m2": 15.8, "asymmetry": 0.34, "isotope": "17O", "quadrupole_coupling_size_MHz": 9.78, "highest_NQR_line_MHz": 2.87}, "O2": {"Vzz_1e21_V_per_m2": -12.6, "asymmetry": 0.41, "isotope": "17O", "quadrupole_coupling_size_MHz": 7.82, "highest_NQR_line_MHz": 2.28}}}, "structure": {"cell": {"a": 6.218, "b": 10.137, "c": 11.028, "alpha": 86.79, "beta": 80.43, "gamma": 77.74}, "sites": [["N", "2i", -0.0047, 0.389, 0.2833], ["N", "2i", 0.15, 0.509, 0.6718], ["N", "2i", 0.1434, 0.3314, 0.353], ["H", "2i", 0.0418, 0.1065, 0.5338], ["H", "2i", 0.0142, 0.4443, 0.9055], ["H", "2i", 0.0277, 0.1891, 0.1917], ["H", "2i", 0.1404, 0.7316, 0.4486], ["H", "2i", 0.1201, 0.7626, 0.0179], ["H", "2i", 0.2208, 0.8746, 0.3655], ["H", "2i", 0.1679, 0.6608, 0.2168], ["H", "2i", 0.2513, 0.0257, 0.6863], ["H", "2i", 0.255, 0.3437, 0.058], ["H", "2i", 0.2432, 0.9816, 0.0931], ["H", "2i", 0.2995, 0.6593, 0.9034], ["H", "2i", 0.3514, 0.8182, 0.9296], ["H", "2i", 0.3895, 0.1286, 0.847], ["H", "2i", 0.409, 0.5565, 0.367], ["Pd", "2i", 0.1667, 0.4165, 0.5112], ["C", "2i", 0.1309, 0.8402, 0.4506], ["C", "2i", 0.1937, 0.4204, 0.8797], ["C", "2i", 0.1886, 0.1441, 0.2163], ["C", "2i", 0.2673, 0.2085, 0.3054], ["C", "2i", 0.2875, 0.4482, 0.7594], ["C", "2i", 0.2939, 0.7306, 0.9753], ["C", "2i", 0.3107, 0.0269, 0.1612], ["C", "2i", 0.33, 0.3641, 0.9646], ["C", "2i", 0.3476, 0.6384, 0.1886], ["C", "2i", 0.4074, 0.9775, 0.7153], ["C", "2i", 0.4343, 0.8116, 0.5577], ["C", "2i", 0.4381, 0.6675, 0.0681], ["C", "2i", 0.4725, 0.1424, 0.3426], ["C", "2i", 0.4836, 0.0351, 0.8057], ["C", "2i", 0.5177, 0.419, 0.7257], ["O", "2i", 0.2235, 0.8725, 0.5539], ["O", "2i", 0.4685, 0.2707, 0.5216]], "relaxed_in": "r²SCAN+rVV10", "starting_structure": "a measured one from the Crystallography Open Database"}, "ground_state": {"method": "r²SCAN+rVV10", "program": "dft", "energy_above_hull_meV_per_atom": 258, "magnetic_order": "none"}, "notes_on_the_results": {"notes": ["In 10²¹ V/m², Vzz comes out as +8.47 (asymmetry 0.21) at Pd. That isn't given as a value, since it's what is left of large parts that cancel, on which our codes have disagreed.", "By Löwdin's projections, N1's p orbital along the axis of Vzz holds 1.49 electrons, and the two across it 1.03 each on average; N2's p orbital along the axis of Vzz holds 1.06 electrons, and the two across it 1.37 each on average; N3's p orbital along the axis of Vzz holds 1.05 electrons, and the two across it 1.41 each on average. These counts move charge from anions to cations, so they compare only between sites with like neighbours, and to about 0.03 electron. In our tests such counts followed large changes of a gradient, but not always those of about 10%.", "Where the asymmetry is near 1, Vzz's sign and axis say little.", "The remaining notes are on the crystal's structure and ground state.", "Its volume ends 6% smaller and its cell's a ends 6% shorter than in the measured structure from which it began. The calculation leaves out thermal and zero-point expansion.", "In our tests on crystals of molecules, so narrow a gap in r²SCAN+rVV10 was typically 25 to 40% narrower than HSE06's."]}, "run_times": {"this_property": ["r²SCAN+rVV10 single point with electric field gradients (70 atoms, 72 k-points): 52 s on 16 vCPUs (Intel Xeon).", "r²SCAN+rVV10 single point (70 atoms, 72 k-points): 99 s on 16 vCPUs (Intel Xeon).", "Together these used 40 vCPU-minutes."]}}